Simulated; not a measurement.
{"step": "HCOOH* → CHOH* + O*", "covered_by": "acac*, 3 in the cell, or 1.6 a nm²", "abbreviations": {"acac": "acetylacetonate, C5H7O2"}, "face": "Ir(211)", "about": "Part of a network of reactions for the thermal atomic layer deposition of Ir on itself. The slab was cut from the crystal at rev-vdW-DF2's lattice (a = 3.859 Å), and is 8.5 Å thick, with its lowest 50% of atoms held. It has (111) terraces three atoms wide, between (100) steps. In rev-vdW-DF2's tests of this slab with Cl, CO and an adatom, a finer k-mesh than the energies' moved an energy of adsorption by up to 0.008 eV (0.4%), a wider cell (where the site was the same) by 0.009 eV (0.5%), and more held layers by 0.02 eV (1.2%), where the percentages are of those energies' mean size.", "method": "Plane-wave PAW DFT in our DFT code. rev-vdW-DF2 made the structures and vibrations, from starts that learned potentials proposed, and r²SCAN+rVV10, optB88-vdW and RPBE are single points on those structures. optB88-vdW is close kin to rev-vdW-DF2, so their agreement shows little. RPBE has no dispersion, so it binds large fragments too weakly, to the slab and to each other. A star marks what is adsorbed. Energies are electronic, with no zero-point energy unless they say so. PET-MAD ran with D3 dispersion. The slab is Ir120, with its lowest 60 atoms held, in a cell of 1.82 nm² by 27.5 Å, with a dipole correction. Its k-mesh is 2×2 shifted for structures and 2×2 shifted for energies, which are extrapolated from a Gaussian smearing of 0.2 eV. Each energy had a search for lower electronic states. rev-vdW-DF2's also tested for a magnet, and the other methods have spin only where it found one. In a bond or a structure the slab's atoms are marked (s) and the layer's (l), and z is from the slab's highest atom under the layer alone. Atoms count as bonded within 1.22 times the sum of their covalent radii plus 0.1 Å, and hollows of different stacking aren't told apart. Wavenumbers are with the slab held still, so by the reduced mass the stretch of a bond to one of its atoms is too low, by up to about half where that atom is much the lighter. The layer is held still too, so the stretch of a heavy atom's bond to one of its light atoms can be several times too low. The layer's copies are spectators, and whatever the equation names is added to them. Every structure has that same count, which stay whole on the slab but are arranged anew, and its energy is taken against the layer alone, as its own search arranged it, which needn't be the lowest way. What is added can squeeze the spectators into the rest of a small cell, which can cost more than on a wide face at this coverage. Only a metal atom that is added, bare or in a complex, may bond to spectators, and not if one of its ligands is their like. Any other bond to one counts as another species, and so as another step. Whether such a layer would form, or last at a process's temperature, isn't tested here. Each reactant and product is at its lowest found, in a cell of its own with the whole layer.", "the_layer_alone_in_rev-vdW-DF2": {"copies_by_their_bonds": {"C to 1 Ir (×2); O to 1 Ir (×2)": 2, "C to 1 Ir (×3); O to 1 Ir (×2)": 1}}, "search": "The learned potential PET-MAD began 18 scans and 40 guesses with the bonds half made, tried tops in 64 further arrangements of the spectators, and refined the lowest. DFT tried 3 of its lowest paths, and a lower one may exist. Moves between sites, of the spectators too, are taken to be faster than the step.", "known_errors": ["Against 15 barriers of small molecules on Ru, Rh, Ir and NiAl, derived from measurements (three are those of functionals that match molecular beams, one of them RPBE), the mean absolute error was 0.41 eV (46% of the mean size) in rev-vdW-DF2, 0.50 (55%) in r²SCAN+rVV10, 0.35 (39%) in optB88-vdW and 0.16 (18%) in RPBE. On average rev-vdW-DF2 put the 7 from the gas 0.56 eV (77%) too low, the 5 splittings on the surface 0.29 eV (31%) too low and the 3 recombinations 0.28 eV (22%) too high. In rev-vdW-DF2, 29 differences between them of over 0.2 eV (0.87 on average) were 58% off, and 86% had the right sign. So rev-vdW-DF2 missed our pass mark (0.2 eV and 25%, with differences under 50% off and 85% right in sign). RPBE met it. Trends between faces are barely tested. No measured case had a halogen, a precursor or a large ligand, or was on Mo or a silicide.", "That check is of clean faces. Among spectators only two values were checked, water's binding among O on Ru and CO's barrier to burning among O on Rh (with 0.44 of a layer, against the measured 0.5), and the mean absolute error was 0.18 eV (20% of the mean size) in rev-vdW-DF2, 0.33 (37%) in r²SCAN+rVV10, 0.18 (21%) in optB88-vdW and 0.27 (30%) in RPBE. These are too few for a pass.", "A lower arrangement may exist. A fragment that is no step's reactant has seldom had such a start.", "Of 161 random states and tops on covered faces, a search twice as long from another seed found one lower by over 0.1 eV for 29 (18%), by 1.12 eV at most, and only a higher one for 25. It found one for 1 of the 2 that had none.", "In 14 random cases with no spin in the narrower cells, VASP's r²SCAN+rVV10 gave the saddles' heights over their two ends within 0.008 eV of this program's on average (1.0% of their mean size), and 0.04 eV at worst."], "outcome": "The top is a saddle that was converged on DFT's forces, with a negative curvature along its mode. DFT relaxations from its two sides gave the structures before and after it. Those could stop at 0.05 eV/Å, so either may be a shelf and no true minimum.", "top_above_the_reactants_eV": {"covered": {"r²SCAN+rVV10": 0.8, "optB88-vdW": 0.72, "RPBE": 0.82}, "clean": {"rev-vdW-DF2": 0.64, "r²SCAN+rVV10": 0.68, "optB88-vdW": 0.65, "RPBE": 0.87}}, "top_above_the_free_molecule_eV": {"covered": {"r²SCAN+rVV10": -0.42, "optB88-vdW": -0.32, "RPBE": 0.55, "signs": "differ, but only by RPBE's"}, "clean": {"rev-vdW-DF2": -0.47, "r²SCAN+rVV10": -0.67, "optB88-vdW": -0.47, "RPBE": 0.4}}, "top_above_the_products_eV": {"covered": {"rev-vdW-DF2": 1.37, "r²SCAN+rVV10": 1.51, "optB88-vdW": 1.33, "RPBE": 1.43, "range": "0.18 eV, 13% of their mean size (0.18 eV without RPBE)"}, "clean": {"rev-vdW-DF2": 1.24, "r²SCAN+rVV10": 1.34, "optB88-vdW": 1.22, "RPBE": 1.36}}, "reaction_energy_eV": {"covered": {"rev-vdW-DF2": -0.67, "optB88-vdW": -0.61, "RPBE": -0.61, "signs": "agree"}, "clean": {"rev-vdW-DF2": -0.6, "r²SCAN+rVV10": -0.67, "optB88-vdW": -0.57, "RPBE": -0.49}}, "rise_of_the_top_from_the_clean_face_eV": {"r²SCAN+rVV10": 0.24, "optB88-vdW": 0.15, "RPBE": 0.15, "signs": "agree"}, "rates": {"about": "By transition-state theory, at kT/h over the highest in free energy of the top and the two sides, with no tunnelling, diffusion or count of equivalent paths. Where two fragments meet, a constant is per site, and is to be multiplied by both coverages. The adsorbate's atoms vibrate harmonically on a rigid slab, with imaginary modes and those under 50 cm⁻¹ raised to that, which understates the entropy of what is loosely bound. They leave out the layer's own vibrations and the entropy of its arrangements.", "°C": [200, 300, 400], "forward": {"rev-vdW-DF2_zero_point_change_to_the_top_eV": -0.05, "rev-vdW-DF2_prefactor_over_the_top_at_300_°C_per_s": "3.8e+11", "log10_rate_constant_per_s": {"rev-vdW-DF2": [4.5, 5.8, 6.6], "r²SCAN+rVV10": [3.6, 5.0, 6.0], "optB88-vdW": [4.4, 5.7, 6.6], "RPBE": [3.4, 4.8, 5.8], "range": [1.1, 1.0, 0.8], "range_without_RPBE": [0.9, 0.8, 0.6]}}, "backward": {"rev-vdW-DF2_zero_point_change_to_the_top_eV": 0.01, "rev-vdW-DF2_prefactor_over_the_top_at_300_°C_per_s": "2.0e+12", "log10_rate_constant_per_s": {"rev-vdW-DF2": [-2.4, 0.1, 1.9], "r²SCAN+rVV10": [-3.9, -1.0, 0.9], "optB88-vdW": [-2.0, 0.5, 2.3], "RPBE": [-3.0, -0.3, 1.5], "range": [1.9, 1.5, 1.4], "range_without_RPBE": [1.9, 1.5, 1.4]}}, "from_the_gas": {"about": "Of an ideal gas that is trapped at every collision, and then either leaves or takes this step, on 15 sites a nm². It assumes a free way to where the path begins, which may be a ready hole in the layer, so the real chance may be orders of magnitude lower.", "collisions_per_site_and_s_at_10_Pa": [12000.0, 11000.0, 10000.0], "log10_chance_per_collision_if_the_way_in_is_free": {"rev-vdW-DF2": [-2.0, -2.4, -2.7], "r²SCAN+rVV10": [-0.6, -1.2, -1.7], "optB88-vdW": [-1.6, -2.1, -2.4], "RPBE": [-10.8, -9.7, -8.9], "range": [10.2, 8.5, 7.2], "range_without_RPBE": [1.4, 1.2, 1.0]}}}, "in_rev-vdW-DF2": {"apart": {"HCOOH*": "O to 1 Ir", "CHOH*": "C to 2 Ir", "O*": "O to 2 Ir"}, "along_the_path": {"before": {"eV_against_the_top_on_the_structures_mesh": -0.38, "parting_O1–C2_Å": 1.44, "bonded": "O to 2 Ir; C to 1 Ir"}, "top": {"eV_against_the_top_on_the_structures_mesh": 0.0, "parting_O1–C2_Å": 1.97, "bonded": "O to 2 Ir; C to 1 Ir"}, "after": {"eV_against_the_top_on_the_structures_mesh": -0.51, "parting_O1–C2_Å": 3.13, "bonded": "O to 2 Ir; C to 1 Ir"}}, "at_the_top": {"bonds_to_the_slab_Å": {"O1–Ir(s)": [2.0, 2.03], "C2–Ir(s)": [2.0]}, "own_bonds_Å": {"C2–H3": 1.1, "C2–O4": 1.33, "O4–H5": 1.0}, "bader_charge_e": -0.63, "bader_charges_e": {"O1": -0.77, "C2": 0.62, "H3": 0.09, "O4": -1.1, "H5": 0.53}, "work_function_eV": {"the_layer_alone": 4.23, "with_it": 4.05}, "wavenumbers_cm-1": "355i 130 165 271 319 388 515 572 646 955 1171 1196 1372 3014 3062", "to_the_nearest_spectators_Å": ["O4–H(l) 2.35", "H5–O(l) 3.53", "O1–O(l) 5.12"], "structure_Å": "O1 0.00 0.00 1.44; C2 -1.92 -0.45 1.32; H3 -2.20 0.43 1.92; O4 -2.03 -1.56 2.04; H5 -1.84 -2.33 1.43; Ir(s) 0.05 1.37 -0.02; Ir(s) 0.60 -1.26 -0.03; Ir(s) -1.90 -0.40 -0.67; H(l) -4.38 -1.79 2.03; O(l) 1.03 -4.30 2.03; O(l) 3.64 3.59 1.32"}}, "notes": ["Some of the clean face's values are from a cell of another width."], "doubts": ["The barrier to getting through the layer from the gas has no estimate here, and may be what limits this step."], "run_times": ["a search for a fragment's layers with the learned potential PET-MAD (260 atoms): 10,130 s on 16 vCPUs (AMD EPYC).", "anneals by molecular dynamics, and relaxations with a learned potential, and not DFT (162 atoms): 131 s on one shared H100.", "relaxations with a learned potential, and not DFT (162 atoms): 2 s on one shared H100.", "rev-vdW-DF2 relaxation of a slab in our DFT code, 5 runs (162 atoms): 926 to 1,694 s each on 16 vCPUs (AMD EPYC, Intel Xeon).", "rev-vdW-DF2 single point on a slab in our DFT code, with a search for lower electronic states, 4 runs (162 to 167 atoms): 196 to 1,807 s each on 16 vCPUs (AMD EPYC, Intel Xeon).", "a search for a fragment's poses with the learned potential PET-MAD (125 atoms): 1,403 s on 16 vCPUs (Intel Xeon).", "a search for a step's saddles with the learned potential PET-MAD, 2 runs (125 to 167 atoms): 1,282 to 2,316 s each on 16 vCPUs (Intel Xeon).", "a search for a fragment's poses among spectators with the learned potential PET-MAD (167 atoms): 874 s on 16 vCPUs (Intel Xeon).", "rev-vdW-DF2 search for a saddle and its ends in our DFT code, with the learned potential PET-MAD choosing the steps (167 atoms): 2,197 s on 16 vCPUs (AMD EPYC).", "r²SCAN+rVV10 single point on a slab in our DFT code, with a search for lower electronic states, 2 runs (162 to 167 atoms): 295 to 373 s each on 16 vCPUs (AMD EPYC).", "optB88-vdW single point on a slab in our DFT code, with a search for lower electronic states, 2 runs (162 to 167 atoms): 113 to 160 s each on 16 vCPUs (AMD EPYC).", "RPBE single point on a slab in our DFT code, with a search for lower electronic states, 2 runs (162 to 167 atoms): 88 to 96 s each on 16 vCPUs (AMD EPYC).", "rev-vdW-DF2 force constants of an adsorbate by finite differences in our DFT code (167 atoms): 2,284 s on 16 vCPUs (Intel Xeon)."]}